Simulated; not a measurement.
{"formula": "NaCa2TcH6", "space_group": "Fm-3m", "property": "Bader charges", "method": {"name": "r²SCAN, with Bader's analysis of the density", "program": "our DFT code", "known_error": "In our tests on over 100 crystals, our DFT code's and VASP's mean charges of an element differed by 0.01 e in the median, and by about 0.3 e at most, in perchlorates, where our DFT code's match a calculation with all the electrons."}, "notes": ["A Bader charge is not an oxidation state: in a salt it's usually smaller, and in an alloy it also counts how the atoms share the space.", "Our own script averages the atoms' charges, and gives any maximum of the density on a bond between two like atoms of a non-metal or metalloid to those atoms.", "The remaining notes are on the crystal's structure and ground state.", "The gap in r²SCAN is typically 20 to 30% too narrow, by our tests."], "structure": {"cell": {"a": 7.551}, "sites": [["Na", "4a", 0, 0, 0], ["Ca", "8c", 0.25, 0.25, 0.25], ["Tc", "4b", 0.5, 0.5, 0.5], ["H", "24e", 0.268, 0, 0]], "relaxed_in": "r²SCAN", "starting_structure": "a calculated one from the Open Quantum Materials Database"}, "values": {"mean_charges_e": {"Na": 0.8, "Ca": 1.47, "Tc": 0.1, "H": -0.64}, "mean_basin_volumes_Å3": {"Na": 7.7, "Ca": 13.9, "Tc": 18.6, "H": 8.9}}, "ground_state": {"method": "r²SCAN", "program": "our DFT code", "energy_above_hull_meV_per_atom": 0, "magnetic_order": "none"}, "run_times": {"this_property": ["Our DFT code, r²SCAN single point with Bader charges (10 atoms, 7×7×7 k-mesh): 7 s on 4 vCPUs (Intel Xeon)."]}}